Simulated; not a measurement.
{"formula": "HgZn2S3", "space_group": "Fdd2", "property": "point defect", "of": {"defect": "Li on Hg's site"}, "method": {"name": "r²SCAN supercell at one k-point, searched from several starting structures in PBEsol, corrected for its size, and set against HSE06's band edges", "program": "VASP 6.6.1, with our DFT code for the band edges and the permittivity, and pydefect 0.10.1 for the correction", "known_error": "Twenty-four acceptors' levels were 0.26 eV from measured ones on average, and mostly too deep; formation energies were 0.5 eV off for Schottky and Frenkel pairs, nearly all in halides, and a like calculation of neutral oxygen vacancies was 0.8 eV off."}, "notes": ["Charges from +1 to −1 were calculated, in a supercell of 72 atoms whose images lie 11.1 Å apart. There, at one mean-value k-point, away from Γ, VASP relaxed ten defect structures with PBEsol, and then, with r²SCAN, the best at each charge that the defect held. A relaxation stops, often at its first step in the second functional, once it is predicted to gain under 4 meV more in the first or 8 meV in the second, and that gain is counted. One that runs out of steps may have up to 50 meV left. The size correction (after Kumagai and Oba) uses a static permittivity of 11.5 to 12.2 by axis.", "The remaining notes are on the crystal's structure and ground state.", "The gap in r²SCAN is typically 20 to 30% too narrow, by our tests."], "caution": "Some of these results are doubtful; see the notes after them.", "structure": {"cell": {"a": 7.88, "b": 23.652, "c": 11.056}, "sites": [["Hg", "16b", 0.0033, 0.1707, 0], ["Zn", "8a", 0, 0, 0.4993], ["Zn", "8a", 0, 0, 0.9994], ["Zn", "16b", 0.0003, 0.165, 0.4996], ["S", "16b", 0.0012, 0.2584, 0.1338], ["S", "16b", 0.0161, 0.4207, 0.6224], ["S", "16b", 0.0174, 0.0824, 0.617]], "relaxed_in": "r²SCAN", "starting_structure": "a calculated one from the Alexandria database"}, "values": {"host_band_gap_eV": 2.11, "stable_charges": [1, -1], "further_charges_may_be_stable": true, "transition_levels": [{"charges": "+1/-1", "above_valence_band_eV": 0.14, "below_conduction_band_eV": 1.96}], "formation_energy_with_fermi_level_at_valence_band_top_eV": {"+1": 0.82, "-1": 1.1}, "formation_energy_with_fermi_level_in_mid_gap_eV": 0.05, "growth_for_these_energies": {"favours_the_defect": "most", "chemical_potentials_from_elements_at_0_K_eV": {"Li": -2.27, "Hg": -0.48}, "in_equilibrium_with": ["the phases into which the crystal would decompose, in its place", "elemental S", "solid HgS from the Materials Project", "solid Li₂S from the Materials Project"]}}, "ground_state": {"method": "r²SCAN", "program": "our DFT code", "energy_above_hull_meV_per_atom": 21, "magnetic_order": "none"}, "notes_on_the_results": {"notes": ["Aligned by the mean electrostatic potential, HSE06's valence-band top lies 0.41 eV below r²SCAN's, and its conduction-band bottom 0.23 eV above r²SCAN's, whose gap is 1.46 eV with the supercell's settings. These values leave out spin–orbit coupling, which hardly changes the ground state's gap. Unless it is said below, a deep level stays put while those edges move, so its depth changes by that edge's shift.", "The level (+1/−1) takes more than one electron at once, but there the charge 0 lies 0.09 eV higher by a hydrogen-like estimate, so near that a negative U isn't shown.", "At a charge of −1, it has 4 S at 2.41 to 2.45 Å, where Hg had 4 S at 2.55 Å. At a charge of +1, it has 4 S at 2.31 to 2.42 Å, where Hg had 4 S at 2.55 Å, and lies 0.4 Å off the site, and 2 S atoms have moved 1.0 to 1.1 Å off their sites, and two S have formed a bond of 2.13 Å.", "These energies put the crystal 21 meV per atom above its competing phases of other formulas, which is within the functional's error, so it is taken as level with them, which narrows the chemical potentials' range or fixes them.", "With the Fermi level less than 1.01 eV below the conduction-band bottom its energy is below zero, so it would form until it had pushed the Fermi level back.", "The level (+1/−1) lies inside r²SCAN's own valence band, and would leave the gap if it moved with that edge to HSE06's. This Li has no valence electron left to give once the defect's charge is −1, so at +1 the further holes are on the host's atoms. Only the nearest neighbours are listed, so longer bonds may be left out."]}, "run_times": {"this_property": ["Our DFT code, r²SCAN single point (24 atoms, 25 k-points): 24 s on 4 vCPUs (AMD EPYC).", "Our DFT code, HSE06 single point (24 atoms, 32 k-points): 2.3 min on 32 vCPUs (AMD EPYC).", "Our DFT code, r²SCAN single point with band energies (24 atoms, 48 k-points, bands at 4 k-points): 37 s on 4 vCPUs (AMD EPYC).", "Our DFT code, r²SCAN DFPT Γ-point phonons, permittivity and Born charges with their ground state (24 atoms, 48 k-points, further k-points of its own for the field's response): 6.1 min on 16 vCPUs (AMD EPYC).", "pydefect, finite-size charge corrections, 9 runs: 2 to 3 s each on 4 vCPUs (AMD EPYC), summing to 22 s.", "Its runs, timed or not, include those on the perfect crystal, and any on an element, but not those behind its hull of competing phases."]}}